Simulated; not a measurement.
{"formula": "AlF3", "space_group": "Im-3", "property": "dielectric response", "method": {"name": "r²SCAN perturbation theory, at 0 K", "program": "dft", "known_error": "In our tests against measurements, in r²SCAN, electronic permittivities of main-group and closed-shell compounds were typically 4% too high (65 crystals), and static ones under 20 were 4% off (85, mostly measured at room temperature)."}, "notes": ["The indices and the reflectance, at normal incidence, hold well below the gap and above the vibrations, and the polarisability is by Clausius and Mossotti's relation.", "Tensors have x along a and y in the plane of a and b, and a Born tensor is that of the atom at its site's listed position, with a row for each direction of the field.", "The listed frequencies are harmonic, at Γ and transverse, with each degenerate set given once. Stability away from Γ wasn't calculated.", "The remaining notes are on the crystal's structure and ground state.", "The gap of a halide in r²SCAN is typically 25 to 35% too narrow, by our tests."], "values": {"static_permittivity": 4.69, "electronic_permittivity": 1.9, "ionic_permittivity": 2.79, "refractive_index": 1.38, "principal_refractive_indices": [1.38, 1.38, 1.38], "birefringence": 0.0, "reflectance_below_the_gap": 0.025, "electronic_polarisability_Å3_per_formula_unit": 2.43, "static_permittivity_tensor": [[4.69, 0, 0], [0, 4.69, 0], [0, 0, 4.69]], "electronic_permittivity_tensor": [[1.9, 0, 0], [0, 1.9, 0], [0, 0, 1.9]], "born_charges_e": [{"site": "Al", "mean": 2.96, "tensor": [[2.96, 0.06, -0.06], [-0.06, 2.96, 0.06], [0.06, -0.06, 2.96]]}, {"site": "F", "mean": -0.99, "tensor": [[-1.55, 0, 0], [0, -0.71, 0], [0, 0.02, -0.7]]}], "infrared_active_frequencies_cm-1": [227, 264, 279, 346, 578, 581, 655], "permittivity_that_each_adds": [0.0, 0.11, 0.0, 1.9, 0.03, 0.01, 0.74], "other_optical_frequencies_cm-1": [89, 159, 239, 240, 253, 277, 370, 383, 485, 642, 645, 673], "highest_polar_longitudinal_frequency_cm-1": 807}, "measured": ["Measured on AlF3 (triclinic): refractive index 1.38 (at 589 nm).", "Measured on AlF3 (R-3c): refractive index 1.385.", "Measured on AlF3 (R-3c): static permittivity 6."], "structure": {"cell": {"a": 7.064}, "sites": [["Al", "8c", 0.25, 0.25, 0.25], ["F", "24g", 0, 0.2125, 0.2829]], "relaxed_in": "r²SCAN", "starting_structure": "a calculated one from the Open Quantum Materials Database"}, "ground_state": {"method": "r²SCAN", "program": "dft", "energy_above_hull_meV_per_atom": 0, "magnetic_order": "none"}, "notes_on_the_results": {"notes": ["Of the 2.79 that the ions add to the mean permittivity, 1.90 comes from the vibration at 346 cm⁻¹ (kinetic energy 57% F and 43% Al) and 0.74 from that at 655 cm⁻¹ (76% F and 24% Al). The lowest vibration that adds 0.1 or more is at 264 cm⁻¹ (92% F), and adds 0.11. The polar vibrations' mean frequency, weighted by what each adds and taken over inverse squares, is 380 cm⁻¹.", "The lowest optical vibration's kinetic energy is 100% F, and the highest one's 100% F.", "The structure's symmetry forbids piezoelectricity."]}, "run_times": {"this_property": ["r²SCAN DFPT Γ-point phonons, permittivity and Born charges with their ground state (16 atoms, 4×4×4 k-mesh, further k-points of its own for the field's response): 10 s on 16 vCPUs (AMD EPYC)."]}}